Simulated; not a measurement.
{"formula": "FrCl5", "space_group": "C2/m", "property": "relaxed structure and formation energy", "method": {"name": "r²SCAN+rVV10", "program": "dft", "known_error": "On compounds with a large volume per atom in our tests, it missed measured formation enthalpies by 0.06 eV per atom and volumes by 1.7% on average."}, "notes": ["The values with spin–orbit coupling rest on a further run, with no atom moved. All the others leave it out.", "The hull is built from a list of measured and predicted phases of these elements, in the same method. Most of those were relaxed by a learned potential and then loosely by DFT, which in a few left the potential's cell as it was.", "A label such as Cl1 counts that element's sites, in the structure's order.", "The formation energy is relative to bcc Fr (a calculated form, as the solid has never been made) and Cl₂ molecules.", "Nearly all the compounds of Fr from which the hull is built are copies of like elements' compounds, so a missing competing phase is likelier than usual.", "DFT overbinds the Cl₃⁻ ion. In our test of the free ion, Cl⁻ and Cl₂ bind by 1.07 eV in CCSD(T), but by 1.50 in r²SCAN and 1.29 in HSE06. So a crystal that holds it can seem more stable than it is, by about that difference for each ion. In our tests on three salts of Br₃⁻ and I₃⁻, which are measured from the solid halogens, r²SCAN and HSE06 differed by under 0.1 eV, against 0.6 to 0.7 for those of F₃⁻.", "Francium has no stable isotope, so this crystal is radioactive.", "The gap of a halide in r²SCAN+rVV10 is typically 25 to 35% too narrow, by our tests."], "structure": {"cell": {"a": 9.266, "b": 6.651, "c": 7.421, "beta": 126.18}, "sites": [["Fr", "2a", 0, 0, 0], ["Cl", "2c", 0, 0, 0.5], ["Cl", "4i", 0.285, 0, 0.8228], ["Cl", "4i", 0.4442, 0, 0.5856]], "relaxed_in": "r²SCAN+rVV10", "before_relaxation": {"source": "a guess, made by putting other elements into another crystal's structure, with its cell estimated from like compounds, by learned potentials and a fit to DFT's volumes", "space_group": "Cm", "cell": {"a": 8.383, "b": 6.375, "c": 9.269, "beta": 105.52}, "sites": [["Fr", "2a", 0, 0, 0], ["Cl", "2a", 0.0659, 0, 0.6327], ["Cl", "2a", 0.2692, 0, 0.3739], ["Cl", "2a", 0.3099, 0, 0.7931], ["Cl", "2a", 0.4213, 0, 0.2208], ["Cl", "2a", 0.6061, 0, 0.0002]]}}, "values": {"formation_energy_eV_per_atom": -0.95, "energy_above_hull_meV_per_atom": 0, "band_gap_eV": 2.5, "gap_is_direct": false, "least_direct_gap_eV": 2.65, "density_g_per_cm3": 3.6, "volume_Å3_per_atom": 30.76, "magnetic_order": "none", "formation_energy_with_spin_orbit_eV_per_atom": -0.95, "band_gap_with_spin_orbit_eV": 2.5, "least_direct_gap_with_spin_orbit_eV": 2.64, "dimensions_of_bonding": 3, "is_polar": false, "nearest_neighbours_Å": {"Cl–Cl": 2.06, "Fr–Cl": 3.58}, "neighbours": {"Fr": "12 Cl at 3.58 to 4.16 Å [4 more Cl at 4.35 Å]", "Cl1": "2 Cl at 2.29 Å (180° apart) and 2 Fr at 3.71 Å", "Cl2": "1 Cl at 2.29 Å and 3 Fr (1 at 3.58 and 2 at 3.70 Å)", "Cl3": "1 Cl at 2.06 Å and 2 Fr at 3.84 and 4.16 Å"}, "lowest_mixture_of_other_formulas": [{"formula": "FrCl3", "space_group": "Pnma", "share_of_atoms": 0.667, "formation_energy_eV_per_atom": -1.294, "structure_is_by_analogy": true}, {"formula": "Cl2", "space_group": "Cmce", "share_of_atoms": 0.333, "formation_energy_eV_per_atom": -0.207, "structure_is_from": "the Materials Project"}], "energy_above_that_mixture_meV_per_atom": -18}, "notes_on_the_results": {"notes": ["DFT reaches this structure both by itself and after a learned potential has taken the relaxation's first steps. No distortion of lower symmetry was looked for, except any that an order of spins or orbitals brings, so the crystal may be unstable against one.", "The crystal's relaxation began in space group Cm with 6 atoms in the primitive cell, and ended within 0.03 Å of the higher symmetry of space group C2/m.", "The crystal's strongest bonds, judged by their lengths, formed layers before its relaxation, and now form a three-dimensional network. A bond that joins them, Cl–Cl, has shortened from 6.09 to 2.29 Å.", "No other structure of this formula was found to lie lower.", "No moments survive from a start with parallel spins.", "The band gap is indirect, from the zone-boundary point k = (0.5, 0.5, −0.5) to the zone-boundary point k = (0, 0, 0.5). The least direct gap lies at a point near k = (0.79, 0, −0.31). Here k is in the reciprocal axes of the conventional cell."]}, "run_times": {"relaxation_and_ground_state": ["The learned potential PET-MAD, first guess at the structure, which DFT may not use (6 atoms): 13 s on 4 vCPUs (AMD EPYC).", "r²SCAN+rVV10 single point, 3 runs (6 atoms): from 37 s (36 k-points) to 76 s (48 k-points, spin-polarised) on 4 vCPUs (Intel Xeon), summing to 3.1 min.", "r²SCAN+rVV10 relaxation, 4 runs (6 atoms): from 65 s (36 k-points, 2 steps) to 8.8 min (36 k-points, 16 steps) on 4 vCPUs, summing to 18 min.", "r²SCAN+rVV10 relaxation (6 atoms, 245 k-points, 2 steps): 15 s on 16 vCPUs (AMD EPYC).", "r²SCAN+rVV10 single point with band energies, 4 runs (6 atoms, 48 k-points): from 38 s (bands at 17 k-points) to 51 s (bands at 72 k-points) on 4 vCPUs (Intel Xeon), summing to 3.0 min.", "r²SCAN+rVV10+SOC single point with band energies (6 atoms, 36 k-points, bands at 11 k-points): 17 s on 16 vCPUs (Intel Xeon).", "Together these used 1.7 vCPU-hours."]}}